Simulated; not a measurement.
{"formula": "MgNb2Pd9", "space_group": "P4/mmm", "property": "orbital make-up of the electronic states", "method": {"name": "r²SCAN, with Löwdin's projections of the states", "program": "our DFT code", "known_error": "In our tests on 61 crystals, our DFT code and VASP agreed within 0.05 eV on a centre and 1 point on a share nine times in ten, but another choice of orbitals often changes a share by 10 to 60% of itself, and typically moves a centre by 0.1 eV, or by 0.3 for an early metal's d and 0.7 for a metal's p."}, "notes": ["Our DFT code projects the states on free atoms' orbitals, made orthogonal by Löwdin's method, and our own script averages over energy, so counts and shares are approximate.", "A shell's centre is the mean energy of the middle 80% of its filled states, over all its element's atoms, and its marks are the means around their 10% and 90% points. Its count includes its share of the bonds, so a formally empty shell has one too.", "Energies are from the Fermi level, and states are counted down to −12 eV, or −17 for Nb 4d. A shell may have gaps between its marks, so its centre is a mean and needn't be a level. Weight in a distant band can pull a mark far out, and the centre too.", "Densities of states are of both spins, and are converged to about 5%, except beside narrow peaks and in dips. Those at the Fermi level are averaged over about 0.1 eV, so beside a steep edge they take in its tail.", "The rest of the states lies in shells that aren't named, such as most elements' outer s, or in no orbital, as between the atoms. Most metals' empty p shells aren't projected on, so their neighbours' counts and shares take in part of that weight."], "values": {"filled_shells": {"Nb 4d": {"electrons_per_atom": 4.0, "centre_eV": -3.72, "lower_mark_eV": -5.9, "upper_mark_eV": -1.0}, "Pd 4d": {"electrons_per_atom": 9.3, "centre_eV": -3.69, "lower_mark_eV": -5.6, "upper_mark_eV": -1.7}}, "states_at_the_fermi_level_per_eV_per_atom": 0.23, "mean_states_per_eV_per_atom_in_ranges_from_the_fermi_level": {"−1.5 to 0 eV": 0.51, "−0.3 to 0 eV": 0.13, "0 to 0.3 eV": 0.92, "0 to 1.5 eV": 0.94}, "shares_at_the_fermi_level_percent": {"Nb 4d": 61, "Pd 4d": 26, "the rest": 13}, "states_at_the_fermi_level_per_eV_per_atom_of_its_element": {"Nb 4d": 0.84, "Pd 4d": 0.079}}, "structure": {"cell": {"a": 3.932, "c": 11.834}, "sites": [["Mg", "1a", 0, 0, 0], ["Nb", "2g", 0, 0, 0.3261], ["Pd", "1c", 0.5, 0.5, 0], ["Pd", "2e", 0, 0.5, 0.5], ["Pd", "2h", 0.5, 0.5, 0.3374], ["Pd", "4i", 0, 0.5, 0.172]], "relaxed_in": "r²SCAN", "starting_structure": "a calculated one from the Alexandria database"}, "ground_state": {"method": "r²SCAN", "program": "our DFT code", "energy_above_hull_meV_per_atom": 18, "magnetic_order": "none"}, "notes_on_the_results": {"notes": ["Within 1.5 eV of the Fermi level the density of states, per eV and atom and averaged over about 0.1 eV, is highest (1.41) at +0.35 eV. It stays above half of that from +0.12 to +0.97 eV. Within 1.5 eV of the Fermi level it is lowest (0.092) at −0.35 eV."]}, "run_times": {"this_property": ["Our DFT code, r²SCAN single point with density of states (12 atoms, 243 k-points, 1,734-point k-mesh for the density of states): 20 s on 16 vCPUs (AMD EPYC)."]}}